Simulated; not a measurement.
{"formula": "Np3Si2", "space_group": "P4/mbm", "property": "electric field gradients and quadrupole couplings", "method": {"name": "r²SCAN", "program": "dft", "known_error": "In our tests on 74 crystals, none a known magnet or with a U, 83 quadrupole couplings lay typically 10% from the measured ones, but small ones can be far off, and in four salts with nearly degenerate d orbitals Fe's Mössbauer splittings were mostly 1.6 to 3 times too large."}, "notes": ["The gradients are for atoms at rest. Vzz is the tensor's principal value of largest size. A site's number counts its element's sites in the structure's order.", "Spin–orbit coupling is left out, which can move the gradients at and beside Np. In our tests it moved some heavy elements' by next to nothing, and Bi's in Bi₂Se₃ by over half.", "The gradients are those of the magnetic state, whose order, uneven filling of the orbitals or slight distortion can give a site a gradient or an asymmetry that the structure's symmetry forbids. Where it makes a site's atoms differ, the largest is given.", "The remaining notes are on the crystal's structure and ground state.", "A partly filled 5f shell has several states in r²SCAN, and a calculation can end in one that is up to 0.1 eV per atom above the lowest, with another gap and another ranking of the magnetic orders. In our tests, r²SCAN's volumes for metals with moments on uranium, plutonium or americium ran from 6% too small to 15% too large.", "The ground state's moments on neptunium are the spins alone, without the orbital moments that spin–orbit coupling brings. The real moments on neptunium, and their order, may be quite different, and in many such metals they vanish.", "DFT can miss strong correlation in the 5f bands of neptunium, so the real states at the Fermi level may be quite different.", "r²SCAN can give a metal moments that are too large, or that the real one lacks, and can choose the wrong order."], "caution": "The crystal's structure or ground state is in some doubt; see the notes after the results.", "structure": {"cell": {"a": 7.55, "c": 4.205}, "sites": [["Np", "2a", 0, 0, 0], ["Np", "4h", 0.1801, 0.6801, 0.5], ["Si", "4g", 0.3874, 0.8874, 0]], "relaxed_in": "r²SCAN", "starting_structure": "a calculated one from the Materials Project"}, "values": {"sites": {"Np1": {"Vzz_1e21_V_per_m2": null}, "Np2": {"Vzz_1e21_V_per_m2": null}, "Si": {"Vzz_1e21_V_per_m2": 2.54, "asymmetry": 0.19, "Vzz_axis": "at right angles to c (towards a neighbouring Si)"}}}, "ground_state": {"method": "r²SCAN", "program": "dft", "energy_above_hull_meV_per_atom": 0, "magnetic_order": "ferromagnetic", "kind_of_order_is_decided_in_this_method": false}, "notes_on_the_results": {"notes": ["In 10²¹ V/m², Vzz comes out as +51.8 (asymmetry 0.10) at Np1 and +36.6 (asymmetry 0.27) at Np2. That isn't given as a value, since the f shell may be partly filled, and this calculation can't be relied on for which of its orbitals are filled.", "By Löwdin's projections, Si's p orbital along the axis of Vzz holds 0.86 electrons, and the two across it 1.01 each on average. These counts move charge from anions to cations, so they compare only between sites with like neighbours, and to about 0.03 electron. In our tests an imbalance of under 0.2 electron followed the gradient poorly.", "The remaining notes are on the crystal's structure and ground state.", "The magnetic order is undecided, since an order that lay near or below parallel spins in rougher runs has no final run on this structure.", "A distortion to a lower symmetry strains the crystal by up to 0.3% and shifts atoms by up to 0.02 Å, which is averaged out in the structure that is given."]}, "run_times": {"this_property": ["r²SCAN single point with electric field gradients, 2 runs (20 atoms, spin-polarised): 8.3 min (200 k-points) and 33 min (392 k-points) on 32 vCPUs.", "r²SCAN single point (20 atoms, 200 k-points, spin-polarised): 12 min on 32 vCPUs (Intel Xeon).", "Together these used 28 vCPU-hours."]}}